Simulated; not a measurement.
{"formula": "Zr2Cu2In", "space_group": "P4_2/mnm", "property": "orbital make-up of the electronic states", "method": {"name": "r²SCAN, with Löwdin's projections of the states", "program": "our DFT code", "known_error": "In our tests on 61 crystals, our DFT code and VASP agreed within 0.05 eV on a centre and 1 point on a share nine times in ten, but another choice of orbitals often changes a share by 10 to 60% of itself, and typically moves a centre by 0.1 eV, or by 0.3 for an early metal's d and 0.7 for a metal's p."}, "notes": ["Our DFT code projects the states on free atoms' orbitals, made orthogonal by Löwdin's method, and our own script averages over energy, so counts and shares are approximate.", "A shell's centre is the mean energy of the middle 80% of its filled states, over all its element's atoms, and its marks are the means around their 10% and 90% points. Its count includes its share of the bonds, so a formally empty shell has one too.", "Energies are from the Fermi level, and states are counted down to −12 eV, or −17 for Zr 4d, In 5s and In 5p. A shell may have gaps between its marks, so its centre is a mean and needn't be a level. Weight in a distant band can pull a mark far out, and the centre too.", "Densities of states are of both spins, and are converged to about 5%, except beside narrow peaks and in dips. Those at the Fermi level are averaged over about 0.1 eV, so beside a steep edge they take in its tail.", "The rest of the states lies in shells that aren't named, such as most elements' outer s, or in no orbital, as between the atoms. Most metals' empty p shells aren't projected on, so their neighbours' counts and shares take in part of that weight.", "These states are calculated without spin–orbit coupling, which would split In 5p."], "caution": "The crystal's structure or ground state is in some doubt; see the notes after the results.", "structure": {"cell": {"a": 7.221, "c": 6.842}, "sites": [["Zr", "4f", 0.1512, 0.1512, 0], ["Zr", "4g", 0.3079, 0.6921, 0], ["Cu", "8j", 0.3772, 0.3772, 0.2019], ["In", "4d", 0, 0.5, 0.25]], "relaxed_in": "r²SCAN", "starting_structure": "a calculated one from the Open Quantum Materials Database"}, "values": {"filled_shells": {"Zr 4d": {"electrons_per_atom": 3.2, "centre_eV": -2.02, "lower_mark_eV": -4.9, "upper_mark_eV": -0.3}, "Cu 3d": {"electrons_per_atom": 9.6, "centre_eV": -3.58, "lower_mark_eV": -4.3, "upper_mark_eV": -2.7}, "In 5s": {"electrons_per_atom": 1.1, "centre_eV": -6.18, "lower_mark_eV": -7.9, "upper_mark_eV": -2.6}, "In 5p": {"electrons_per_atom": 2.6, "centre_eV": -2.68, "lower_mark_eV": -5.7, "upper_mark_eV": -0.7}}, "states_at_the_fermi_level_per_eV_per_atom": 0.41, "mean_states_per_eV_per_atom_in_ranges_from_the_fermi_level": {"−1.5 to 0 eV": 0.69, "−0.3 to 0 eV": 0.52, "0 to 0.3 eV": 0.33, "0 to 1.5 eV": 0.6}, "shares_at_the_fermi_level_percent": {"Zr 4d": 73, "Cu 3d": 9, "In 5p": 6, "In 5s": 1, "the rest": 11}, "states_at_the_fermi_level_per_eV_per_atom_of_its_element": {"Zr 4d": 0.74, "Cu 3d": 0.095, "In 5s": 0.013, "In 5p": 0.13}}, "ground_state": {"method": "r²SCAN", "program": "our DFT code", "energy_above_hull_meV_per_atom": 0, "magnetic_order": "ferromagnetic", "kind_of_order_is_decided_in_this_method": false}, "notes_on_the_results": {"notes": ["Within 1.5 eV of the Fermi level the density of states, per eV and atom and averaged over about 0.1 eV, is highest (0.93) at +1.35 eV. Within 1.5 eV of the Fermi level it is lowest (0.31) at +0.20 eV.", "The remaining notes are on the crystal's structure and ground state.", "The magnetic order is undecided, since the lowest states are too close to rank with confidence. DFT often gives a metal weak moments that the real one lacks, so this one's may not be real."]}, "run_times": {"this_property": ["Our DFT code, r²SCAN single point with density of states (20 atoms, 5×5×5 k-mesh, 810-point k-mesh for the density of states, spin-polarised): 88 s on 16 vCPUs (AMD EPYC)."]}}